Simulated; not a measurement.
{"formula": "CsLuS2", "space_group": "P6_3/mmc", "property": "relaxed structure and formation energy", "method": {"name": "r²SCAN+rVV10", "program": "dft", "known_error": "On compounds with a large volume per atom in our tests, it missed measured formation enthalpies by 0.06 eV per atom and volumes by 1.7% on average. Its competing phases and elements may have used any of our builds. Put on one zero, their energies agreed within 0.13 meV per atom in nine of ten, but about one magnetic run in fifty ended in another state."}, "notes": ["A learned potential took the relaxation's first steps, and DFT finished it. No distortion of lower symmetry was looked for, except any that an order of spins or orbitals brings, so the crystal may be unstable against one.", "The hull is built from a list of measured and predicted phases of these elements, in the same method. Most of those were relaxed by a learned potential and then loosely by DFT, which in a few left the potential's cell as it was.", "The formation energy is relative to bcc Cs, hcp Lu (ferromagnetic in r²SCAN+rVV10, unlike the real metal; the moments lower that metal by about 25 meV per Lu atom) and orthorhombic S₈.", "The gap in r²SCAN+rVV10 is typically 20 to 30% too narrow, by our tests."], "structure": {"cell": {"a": 3.97, "c": 15.961}, "sites": [["Cs", "2c", "1/3", "2/3", 0.25], ["Lu", "2a", 0, 0, 0], ["S", "4f", "1/3", "2/3", 0.5902]], "relaxed_in": "r²SCAN+rVV10", "before_relaxation": {"source": "a calculated one from the Materials Project", "space_group": "P6_3/mmc", "cell": {"a": 3.989, "c": 16.057}, "sites": [["Cs", "2c", "1/3", "2/3", 0.25], ["Lu", "2a", 0, 0, 0], ["S", "4f", "1/3", "2/3", 0.5891]]}}, "values": {"formation_energy_eV_per_atom": -2.125, "energy_above_hull_meV_per_atom": 0, "cohesive_energy_eV_per_atom": 5.0, "band_gap_eV": 2.42, "gap_is_direct": false, "least_direct_gap_eV": 3.21, "density_g_per_cm3": 5.67, "volume_Å3_per_atom": 27.24, "magnetic_order": "none", "dimensions_of_bonding": 3, "is_polar": false, "nearest_neighbours_Å": {"Lu–S": 2.71, "Cs–S": 3.43}, "neighbours": {"Cs": "6 S at 3.43 Å [distorted CsS₆ trigonal prism]", "Lu": "6 S at 2.71 Å [LuS₆ octahedron, angles 86 to 94°]", "S": "3 Lu at 2.71 Å and 3 Cs at 3.43 Å"}, "shortest_distances_of_other_pairs_Å": {"Cs–Cs": 3.97, "Lu–Lu": 3.97}, "lowest_mixture_of_other_formulas": [{"formula": "CsLu3S5", "space_group": "Pnma", "share_of_atoms": 0.643, "formation_energy_eV_per_atom": -2.279, "structure_is_by_analogy": true}, {"formula": "Cs5LuS4", "space_group": "P2_1/c", "share_of_atoms": 0.357, "formation_energy_eV_per_atom": -1.599, "structure_is_by_analogy": true}], "energy_above_that_mixture_meV_per_atom": -88}, "notes_on_the_results": {"notes": ["Through its 6 S, Lu shares edges with 6 Lu. That count leaves out Cs.", "Another structure of this formula, one from the Materials Project in space group R-3m, lies 3 meV per atom above the crystal, which counts as a tie, and has nearly the same volume.", "The relaxed crystal is itself among the listed phases, one from the Materials Project, and the Materials Project or the COD lists a sample in its space group.", "No moments survive from a start with parallel spins.", "The band gap is indirect, from Γ to M. The least direct gap lies at M."]}, "run_times": {"relaxation_and_ground_state": ["r²SCAN+rVV10 single point, 2 runs (8 atoms): 10 s (72 k-points, spin-polarised) and 11 s (300 k-points) on 4 vCPUs (AMD EPYC).", "r²SCAN+rVV10 relaxation (8 atoms, 72 k-points, 6 steps): 18 s on 4 vCPUs (AMD EPYC).", "r²SCAN+rVV10 single point with band energies, 3 runs (8 atoms, 72 k-points): from 7 s (bands at 19 k-points) to 13 s (bands at 56 k-points) on 4 vCPUs (AMD EPYC), summing to 27 s.", "Together these used 4.4 vCPU-minutes."]}}